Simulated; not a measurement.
{"formula": "Ta6W2Mo", "space_group": "C2/m", "property": "optical response and colour of a metal", "method": {"name": "r²SCAN", "program": "dft", "known_error": "In our tests on 21 metals, its reflectance near 633 nm missed the measured one by 4 percentage points in the median, but by 19 to 28 in copper, TiN and AuAl₂, and in an earlier test by 38 in VN."}, "notes": ["The spectrum is that of independent particles, without local fields or spin–orbit coupling. The free electrons' damping isn't calculated, but taken as 0.1 eV. The transitions between bands are smeared by 0.1 eV, and their lifetimes, which would smooth peaks and dips, are left out.", "A reflectance is a flat surface's at normal incidence, and the colour is that of its mirror reflection in daylight. They and ε are means over polarisations. The film is free-standing and has that mean ε, and the sunlight is AM1.5G. The sphere is far smaller than the wavelength, and a value for a range is a mean over photon energy.", "The lowest plasmon is taken as the first energy at which ε₁ rises through zero with an ε₂ under 2, or under 5 if that zero is sharp. The strongest peak of energy loss can lie far higher. Over 8 eV ε₁ often grazes zero, so the plasmon can be many eV wide, and another zero could have counted. Its energy hasn't been tested against measurement."], "structure": {"cell": {"a": 10.229, "b": 3.245, "c": 9.778, "beta": 107.54}, "sites": [["Ta", "4i", 0.0085, 0, 0.3326], ["Ta", "4i", 0.3308, 0, 0.4371], ["Ta", "4i", 0.336, 0, 0.1109], ["W", "4i", 0.3333, 0, 0.7832], ["Mo", "2a", 0, 0, 0]], "relaxed_in": "r²SCAN", "starting_structure": "a calculated one from the Alexandria database"}, "values": {"unscreened_plasma_energy_of_free_electrons_eV": 6.32, "least_unscreened_plasma_energy_over_polarisations_eV": 5.44, "polarisation_of_plasmon_and_onset": "in the direction in which the crystal conducts best", "lowest_plasmon_eV": 23.33, "interband_onset_eV": null, "reflectance_percent": {"450 nm": 51, "550 nm": 53, "633 nm": 54, "650 nm": 54}, "permittivity_at_633_nm": {"ε1": -0.74, "ε2": 20}, "interband_ε2": {"0.5 eV": 91, "0.75 eV": 44, "1 eV": 25, "1.25 eV": 17, "1.5 eV": 16, "2 eV": 19, "3 eV": 18, "5 eV": 18}, "plasmonic_quality_−ε1/ε2_at_633_nm": 0.04, "colour_CIELAB": {"L*": 78, "a*": 1, "b*": 2, "C*": 2}, "sunlight_absorbed_by_an_opaque_piece_percent": 35, "daylight_through_a_10_nm_film_percent": 23, "width_of_hyperbolic_range_eV": 0.0, "absorption_of_a_small_sphere_in_water_um2_per_um3": {"400 to 700 nm": 13, "700 to 1350 nm": 5.2}, "mean_interband_ε2_from_800_to_2500_nm": 32}, "ground_state": {"method": "r²SCAN", "program": "dft", "energy_above_hull_meV_per_atom": 41, "magnetic_order": "none"}, "notes_on_the_results": {"notes": ["The free electrons' plasma energy is 6.32 eV (7.3 along b, 6.1 nearly perpendicular to the bc plane and 5.4 at 6° from c). The plasmon is given for light polarised in the direction in which the crystal conducts best. That polarisation's ε₁ first rises through zero at 2.18 eV, but with an ε₂ of 19 that is too damped to count as a plasmon. The lowest zero that is sharp, or has little loss, is the plasmon at 23.33 eV.", "Up to 8 eV, the mean ε₂ of the transitions between bands has a local peak of 19 at 5.3 eV. For light polarised in the direction in which the crystal conducts best, the ε₂ of the transitions between bands is already over 1 at 0.3 eV, the lowest energy that is looked at, so no onset is given. A clear window, in which it stays under 1 just above the plasmon, is looked for only where the plasmon lies under 5 eV.", "The absorption of a small sphere of it in water has no strong, clear peak between 0.5 and 5 eV, but rises to 27 μm² per μm³ by 5 eV. The sphere's plasmon needs ε₁ near −3.5 and a small ε₂.", "From 3.57 eV to 4.25 eV, ε₁ is negative for one polarisation and positive for another, and that is the widest of several such stretches. But to count as hyperbolic it has to be larger in size than ε₂ in both, and no such range is 0.05 eV wide. Within that stretch it comes nearest at 3.72 eV, where ε is −0.68 + 16i along b and 0.87 + 16i at 5° from c."]}, "run_times": {"this_property": ["r²SCAN single point with independent-particle optics (9 atoms, 432 k-points, 155 bands, k·p interpolation between the k-points): 4.8 min on 4 vCPUs (AMD EPYC)."]}}